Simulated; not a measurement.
{"series": "Core levels after adsorption of the compounds MCl4 on hydroxylated α-Al₂O₃(0001), with 15.3 bridging OH per nm²", "what_changes": "the central atom M", "about": "These values are gathered from the members' own records, and the series may have further members that aren't given here. A pair of members is compared in the methods that have both. The methods disagree on it if two put it in opposite orders, each by more than any stated margin, and it's otherwise too close to tell if one is within that margin. Signs are counted likewise. A percentage is null where the mean size is within the margin. Agreement between methods doesn't show that they're right.", "quantities": [{"quantity": "shift of the named atom's line from the free molecule's, in eV", "methods_and_checks": ["Plane-wave PAW DFT in VASP 6.6.1, as the difference of total energies with and without a core hole, corrected on a surface for the hole's periodic images. Each functional takes the same structure, which r²SCAN+rVV10 in our DFT code relaxed, mostly from a learned potential's proposal. Each element's binding energies are tied to one measured line, so the functionals' agreement on their size shows little, and it's their changes between members that test them. The runs have a frozen core, and on our test molecules r²SCAN's 2p shifts of Al, Si, P and S were on average 6 to 7% larger than all-electron PySCF's, by up to 0.6 eV, and some metals' were off by as large a share or more. A small shift whose initial- and final-state parts nearly cancel can be off by a larger one. A member with unlike atoms of an element gives the sort that its note names. Unless the quantity names an element, that atom can be of another element from one member to the next, as the one that binds comes first. Outside metals each face has its own zero, its vacuum level, so a change of binding energy between faces includes that of their potentials, and spectra wouldn't show it as it stands. Members can differ in their site and coverage, and their own records have the known errors."], "members": [{"member": "TiCl4", "note": "2p3/2 of Ti in TiCl4, bonded to 4 Cl, and to 3 O of the surface; counted from free TiCl4's Ti bonded to 4 Cl; its own record has a doubt; its sort is unchecked against measurements. Its energy was slow to settle, probably as electrons drifted into a level that the hole pulls down, so every functional's value may include some or all of that transfer. Its values, but for PBEsol's, are from a second start, which stops sooner, with less transfer of electrons, and where a transfer is real the first may be the better.", "r²SCAN": -2.88, "HSE06": -2.77, "PBEsol": -2.93}, {"member": "ZrCl4", "note": "3d5/2 of Zr in ZrCl4, bonded to 4 Cl, and to 3 O of the surface; counted from free ZrCl4's Zr bonded to 4 Cl; its sort is unchecked against measurements", "r²SCAN": -2.86, "HSE06": -2.86, "PBEsol": -2.9}, {"member": "SnCl4", "note": "3d5/2 of Sn in SnCl4, bonded to 4 Cl, and to 3 O of the surface; counted from free SnCl4's Sn bonded to 4 Cl; its own record has a doubt; its sort is unchecked against measurements. Its energy was slow to settle, probably as electrons drifted into a level that the hole pulls down, so every functional's value may include some or all of that transfer.", "r²SCAN": -3.28, "HSE06": -3.2, "PBEsol": -3.35}, {"member": "HfCl4", "note": "4f7/2 of Hf in HfCl4, bonded to 4 Cl, and to 3 O of the surface; counted from free HfCl4's Hf bonded to 4 Cl; its sort is unchecked against measurements", "r²SCAN": -2.92, "HSE06": -2.94, "PBEsol": -2.97}], "agreement": {"margin": 0.1, "all methods": {"on_each_member's_sign": {"agree": 4, "disagree": 0}, "on_each_pair's_order": {"agree": 3, "disagree": 0, "too_close_to_tell": 3}}, "HSE06 against r²SCAN": {"on_each_member's_sign": {"agree": 4, "disagree": 0}, "on_each_pair's_order": {"agree": 3, "disagree": 0, "too_close_to_tell": 3}, "mean_difference": 0.0425, "mean_absolute_difference_as_percent_of_the_mean_size": 1.8, "mean_absolute_difference_in_changes_between_members_as_percent_of_their_mean_size": 36.2}, "PBEsol against r²SCAN": {"on_each_member's_sign": {"agree": 4, "disagree": 0}, "on_each_pair's_order": {"agree": 3, "disagree": 0, "too_close_to_tell": 3}, "mean_difference": -0.0525, "mean_absolute_difference_as_percent_of_the_mean_size": 1.8, "mean_absolute_difference_in_changes_between_members_as_percent_of_their_mean_size": 6.9}}}, {"quantity": "Cl 2p3/2 binding energy from the clean face's vacuum level, in eV", "methods_and_checks": ["Plane-wave PAW DFT in VASP 6.6.1, as the difference of total energies with and without a core hole, corrected on a surface for the hole's periodic images. Each functional takes the same structure, which r²SCAN+rVV10 in our DFT code relaxed, mostly from a learned potential's proposal. Each element's binding energies are tied to one measured line, so the functionals' agreement on their size shows little, and it's their changes between members that test them. The runs have a frozen core, and on our test molecules r²SCAN's 2p shifts of Al, Si, P and S were on average 6 to 7% larger than all-electron PySCF's, by up to 0.6 eV, and some metals' were off by as large a share or more. A small shift whose initial- and final-state parts nearly cancel can be off by a larger one. A member with unlike atoms of an element gives the sort that its note names. Unless the quantity names an element, that atom can be of another element from one member to the next, as the one that binds comes first. Outside metals each face has its own zero, its vacuum level, so a change of binding energy between faces includes that of their potentials, and spectra wouldn't show it as it stands. Members can differ in their site and coverage, and their own records have the known errors."], "members": [{"member": "TiCl4", "note": "2p3/2 of Cl in TiCl4, bonded to Ti; its own record has a doubt; its sort is unchecked against measurements", "r²SCAN": 201.86, "HSE06": 201.87, "PBEsol": 201.93}, {"member": "ZrCl4", "note": "2p3/2 of Cl in ZrCl4, bonded to Zr; its sort is unchecked against measurements", "r²SCAN": 202.09, "HSE06": 202.07, "PBEsol": 202.16}, {"member": "SnCl4", "note": "2p3/2 of Cl in SnCl4, bonded to Sn; its sort is unchecked against measurements", "r²SCAN": 202.33, "HSE06": 202.31, "PBEsol": 202.37}, {"member": "HfCl4", "note": "2p3/2 of Cl in HfCl4, bonded to Hf; its sort is unchecked against measurements", "r²SCAN": 202.12, "HSE06": 202.09, "PBEsol": 202.2}], "agreement": {"margin": 0.1, "all methods": {"on_each_member's_sign": {"agree": 4, "disagree": 0}, "on_each_pair's_order": {"agree": 5, "disagree": 0, "too_close_to_tell": 1}}, "HSE06 against r²SCAN": {"on_each_member's_sign": {"agree": 4, "disagree": 0}, "on_each_pair's_order": {"agree": 5, "disagree": 0, "too_close_to_tell": 1}, "mean_difference": -0.015, "mean_absolute_difference_as_percent_of_the_mean_size": 0.0, "mean_absolute_difference_in_changes_between_members_as_percent_of_their_mean_size": 8.3}, "PBEsol against r²SCAN": {"on_each_member's_sign": {"agree": 4, "disagree": 0}, "on_each_pair's_order": {"agree": 5, "disagree": 0, "too_close_to_tell": 1}, "mean_difference": 0.065, "mean_absolute_difference_as_percent_of_the_mean_size": 0.0, "mean_absolute_difference_in_changes_between_members_as_percent_of_their_mean_size": 8.3}}}, {"quantity": "shift from the substrate's own line, of a surface atom that the species has changed, in eV", "methods_and_checks": ["Plane-wave PAW DFT in VASP 6.6.1, as the difference of total energies with and without a core hole, corrected on a surface for the hole's periodic images. Each functional takes the same structure, which r²SCAN+rVV10 in our DFT code relaxed, mostly from a learned potential's proposal. Each element's binding energies are tied to one measured line, so the functionals' agreement on their size shows little, and it's their changes between members that test them. The runs have a frozen core, and on our test molecules r²SCAN's 2p shifts of Al, Si, P and S were on average 6 to 7% larger than all-electron PySCF's, by up to 0.6 eV, and some metals' were off by as large a share or more. A small shift whose initial- and final-state parts nearly cancel can be off by a larger one. A member with unlike atoms of an element gives the sort that its note names. Unless the quantity names an element, that atom can be of another element from one member to the next, as the one that binds comes first. Outside metals each face has its own zero, its vacuum level, so a change of binding energy between faces includes that of their potentials, and spectra wouldn't show it as it stands. Members can differ in their site and coverage, and their own records have the known errors."], "members": [{"member": "TiCl4", "note": "1s of surface O bonded to H and 2 Al, and to Ti of the species; its own record has a doubt; its sort is unchecked against measurements", "r²SCAN": 1.71, "HSE06": 1.77, "PBEsol": 1.58}, {"member": "ZrCl4", "note": "1s of surface O bonded to H and 2 Al, and to Zr of the species; its sort is unchecked against measurements", "r²SCAN": 1.84, "HSE06": 1.88, "PBEsol": 1.71}, {"member": "SnCl4", "note": "1s of surface O bonded to H and 2 Al, and to Sn of the species; the mean of 2 at 1.55 and 1 at 2.08 in r²SCAN; its sort is unchecked against measurements", "r²SCAN": 1.73, "HSE06": 1.75, "PBEsol": 1.58}, {"member": "HfCl4", "note": "1s of surface O bonded to H and 2 Al, and to Hf of the species; its sort is unchecked against measurements", "r²SCAN": 1.91, "HSE06": 1.95, "PBEsol": 1.78}], "agreement": {"margin": 0.1, "all methods": {"on_each_member's_sign": {"agree": 4, "disagree": 0}, "on_each_pair's_order": {"agree": 4, "disagree": 0, "too_close_to_tell": 2}}, "HSE06 against r²SCAN": {"on_each_member's_sign": {"agree": 4, "disagree": 0}, "on_each_pair's_order": {"agree": 4, "disagree": 0, "too_close_to_tell": 2}, "mean_difference": 0.04, "mean_absolute_difference_as_percent_of_the_mean_size": 2.2, "mean_absolute_difference_in_changes_between_members_as_percent_of_their_mean_size": 16.9}, "PBEsol against r²SCAN": {"on_each_member's_sign": {"agree": 4, "disagree": 0}, "on_each_pair's_order": {"agree": 4, "disagree": 0, "too_close_to_tell": 2}, "mean_difference": -0.135, "mean_absolute_difference_as_percent_of_the_mean_size": 7.5, "mean_absolute_difference_in_changes_between_members_as_percent_of_their_mean_size": 8.5}}}]}